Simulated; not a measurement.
{"formula": "YbPtSb", "space_group": "F-43m", "property": "magnetic ground state among collinear orders", "method": {"name": "r²SCAN", "program": "dft", "known_error": "On compounds of Ce, Yb and the actinides in our tests, it told rightly whether a magnet has a net moment or is an antiferromagnet in 29 of 41, and gave moments to 30 of 43 that have no magnetic order."}, "notes": ["The moments are spins alone, and a site's is that within a sphere whose radius is about 0.4 of its atom's shortest bond.", "The values with spin–orbit coupling rest on a further run, with no atom moved and the spins started along c. All the others leave it out.", "r²SCAN binds trivalent Yb too weakly, by about 0.6 eV for each Yb atom beyond its usual error, and divalent YbCl₂ by 0.4, in our tests against measurement. It also puts Yb's filled 4f levels too high, which narrows the gap of a compound of divalent Yb or closes it.", "r²SCAN can give a metal moments that are too large, or that the real one lacks, and can choose the wrong order."], "caution": "Some of these results are doubtful; see the notes after them.", "values": {"magnetic_order": "antiferromagnetic", "kind_of_order_is_decided_in_this_method": false, "net_moment_μB_per_formula_unit": 0.0, "site_moments_μB": {"Yb": [0.51, -0.51]}, "with_spin_orbit": {"sizes_of_spin_moments_μB": {"Yb": 0.41}}, "without_it_on_the_same_k_points": {"sizes_of_spin_moments_μB": {"Yb": 0.52}}, "list_of_orders": [{"order": "the ground state's order (spins opposed in half of the Yb–Yb pairs at 4.64 Å and all at 6.57 Å)", "energy_meV_per_magnetic_atom": -68}, {"order": "spins opposed in 2/3 of the Yb–Yb pairs at 4.64 Å and 1/3 at 6.57 Å", "energy_meV_per_magnetic_atom": -58}, {"order": "spins opposed in 2/3 of the Yb–Yb pairs at 4.64 Å and none at 6.57 Å", "energy_meV_per_magnetic_atom": -38}, {"order": "parallel spins", "energy_meV_per_magnetic_atom": 0}]}, "structure": {"cell": {"a": 6.568}, "sites": [["Yb", "4a", 0, 0, 0], ["Pt", "4c", 0.25, 0.25, 0.25], ["Sb", "4b", 0.5, 0.5, 0.5]], "relaxed_in": "r²SCAN", "starting_structure": "a calculated one from the Materials Project"}, "measured": ["The measured magnetic order is antiferromagnetic, by magnetic susceptibility and specific heat, on a single crystal, at low temperature (Matsubayashi et al., Journal of Physics: Conference Series, 2012).", "A real order can be non-collinear, or repeat over a longer distance than any of the few arrangements that are calculated."], "ground_state": {"method": "r²SCAN", "program": "dft", "energy_above_hull_meV_per_atom": 5}, "notes_on_the_results": {"notes": ["By their coarse meshes of k-points, the list's energies can be several meV off.", "The crystal lies 5 meV per atom above another structure of this formula, one built by analogy with a form of CaPtSb, in space group Pnma.", "The magnetic order is undecided, since the states that were compared may fill their orbitals differently. The values are for the one that ends lowest. Spins are opposed in half of the Yb–Yb pairs at 4.64 Å and in all at 6.57 Å. The spins form alternating (111) layers, 3.8 Å apart.", "This is the lowest state found from five collinear starts. The list's distances and energies, per Yb, are from rougher runs with fewer k-points, on the structure to which parallel spins first relaxed. With the two compared states relaxed and with the full k-points, this state lies 56 meV per Yb below parallel spins. The list leaves out the state without moments, which lies at +13.6.", "In our runs on such 4f spins, the parallel order and the best opposed one mostly lie within a few meV, so a difference this large probably comes from another filling of the 4f orbitals. So the order is in doubt.", "Parallel spins gain 11.5 meV per Yb by a distortion that changes the crystal's symmetry, to which an opposed order led, and the comparison allows for that. Much of that gain may come from another filling of the f orbitals, and not from the atoms' moves."]}}